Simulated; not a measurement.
{"formula": "Ca8InAl2", "space_group": "Immm", "property": "relaxed structure and formation energy", "method": {"name": "r²SCAN", "program": "dft", "known_error": "On alloys and other crystals with few anions or none in our tests, it missed measured formation enthalpies by 0.05 eV per atom and volumes by 1.5% on average. Its competing phases and elements may have used any of our builds. Put on one zero, their energies agreed within 0.13 meV per atom in nine of ten, but about one magnetic run in fifty ended in another state."}, "notes": ["A learned potential took the relaxation's first steps, and DFT finished it. No distortion of lower symmetry was looked for, except any that an order of spins or orbitals brings, so the crystal may be unstable against one.", "The hull is built from a list of measured and predicted phases of these elements, in the same method. Most of those were relaxed by a learned potential and then loosely by DFT, which in a few left the potential's cell as it was.", "The states at the Fermi level are averaged over about 0.1 eV.", "A label such as Ca1 counts that element's sites, in the structure's order.", "The formation energy is relative to fcc Ca, tetragonal In and fcc Al.", "Our list of phases has no other structure of this formula, so none was compared."], "caution": "Some of these results are doubtful; see the notes after them.", "structure": {"cell": {"a": 5.387, "b": 8.016, "c": 16.301}, "sites": [["Ca", "4g", 0, 0.2862, 0], ["Ca", "4i", 0, 0, 0.1652], ["Ca", "8l", 0, 0.2255, 0.3462], ["In", "2b", 0, 0.5, 0.5], ["Al", "4j", 0.5, 0, 0.314]], "relaxed_in": "r²SCAN", "before_relaxation": {"source": "a calculated one from the Alexandria database", "space_group": "Immm", "cell": {"a": 5.382, "b": 8.136, "c": 16.157}, "sites": [["Ca", "4g", 0, 0.2909, 0], ["Ca", "4i", 0, 0, 0.1598], ["Ca", "8l", 0, 0.2248, 0.3432], ["In", "2b", 0, 0.5, 0.5], ["Al", "4j", 0.5, 0, 0.315]]}}, "values": {"formation_energy_eV_per_atom": -0.215, "energy_above_hull_meV_per_atom": 49, "cohesive_energy_eV_per_atom": 2.6, "band_gap_eV": 0.0, "states_at_fermi_level_per_eV_per_atom": 0.38, "unenhanced_sommerfeld_coefficient_mJ_per_K2_per_mol_of_atoms": 0.89, "density_g_per_cm3": 2.31, "volume_Å3_per_atom": 32.0, "magnetic_order": "ferromagnetic", "kind_of_order_is_decided_in_this_method": false, "net_moment_μB_per_formula_unit": 0.36, "dimensions_of_bonding": 3, "is_polar": false, "nearest_neighbours_Å": {"Ca–Al": 3.29, "Ca–In": 3.34, "Ca–Ca": 3.43}, "neighbours": {"Ca1": "7 Ca (1 at 3.43, 2 at 3.54 and 4 at 3.68 Å), 2 Al at 3.48 Å and 2 In at 3.54 Å", "Ca2": "8 Ca (2 at 3.46, 4 at 3.48 and 2 at 3.54 Å), 2 Al at 3.62 Å and 2 In at 3.81 Å", "Ca3": "3 Al (2 at 3.29 and 1 at 3.42 Å), 1 In at 3.34 Å and 6 Ca at 3.46 to 3.68 Å", "In": "12 Ca (4 at 3.34, 4 at 3.54 and 4 at 3.81 Å) [cuboctahedron]", "Al": "10 Ca at 3.29 to 3.62 Å"}, "lowest_mixture_of_other_formulas": [{"formula": "Ca8Al3", "space_group": "P-1", "share_of_atoms": 0.667, "formation_energy_eV_per_atom": -0.185, "structure_is_from": "the Materials Project"}, {"formula": "Ca8In3", "space_group": "P-1", "share_of_atoms": 0.333, "formation_energy_eV_per_atom": -0.423, "structure_is_from": "the Materials Project"}], "energy_above_that_mixture_meV_per_atom": 49}, "notes_on_the_results": {"notes": ["The magnetic order is undecided, since the lowest states are too close to rank with confidence. DFT often gives a metal weak moments that the real one lacks, so this one's may not be real."]}, "run_times": {"relaxation_and_ground_state": ["The learned potential PET-MAD, first guess at the structure, which DFT may not use (11 atoms): 12 s on 4 vCPUs (AMD EPYC).", "r²SCAN single point, 6 runs (11 atoms): from 12 s (120 k-points, light settings) to 25 s (120 k-points, spin-polarised, light settings) on 4 vCPUs (AMD EPYC), summing to 2.0 min.", "r²SCAN single point, 6 runs (spin-polarised): from 10 s (11 atoms, 128 k-points, light settings) to 49 s (11 atoms, 120 k-points, light settings) on 16 vCPUs, summing to 2.5 min.", "r²SCAN relaxation (11 atoms, 120 k-points, spin-polarised, 7 steps): 34 s on 16 vCPUs (AMD EPYC).", "r²SCAN single point with band energies (11 atoms, 243 k-points, bands at 110 k-points, spin-polarised): 28 s on 16 vCPUs (AMD EPYC).", "Together these used 66 vCPU-minutes."]}}